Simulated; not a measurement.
{"material": "amorphous Hf₀.₈Ti₀.₂O₂ on 4H-SiC", "family": "amorphous insulators on GaN and silicon carbide", "design": {"channel": "4H-SiC", "host": "Hf", "guest": "Ti", "share": 0.2, "nitrogen": 0}, "what": "one periodic stack of amorphous Hf₀.₈Ti₀.₂O₂ and 4H-SiC(0001), with two interfaces", "formula": "Hf24Ti6C120H24O72Si120", "method": "Quenched from the melt with the learned potential PET-MAD, and partly relaxed in r²SCAN with the channel's inner planes held. The barriers use this stack's line-up, HSE06 edges for the channel, and dielectric-dependent PBE0 edges for the vibrating glass. The channel is two mirrored halves, whose backs are capped with hydrogen and face each other across a gap.", "check_against_measurements": {"summary": "Barriers for holes were compared with 18 photoemission values from three groups, mostly of simple oxides on GaN. A change of insulator within one group's values was 0.63 eV off, against 1.03 eV for predicting no change, but among the metal oxides alone it was hardly better than predicting no change. Barriers for electrons failed the same check (1.6 eV off, no better than no change), and oxynitrides, the interface's own dipole and the other properties are unchecked.", "properties": {"barrier for holes": {"bar": "missed, with an error in a change of 0.63 eV, where 0.5 was allowed and predicting no change gives 1.03", "least_change_taken_as_resolved": "0.65 eV"}}, "failed": {"barrier for electrons": "an error in a change of 1.63 eV, against a bar of 0.50 and 1.60 for predicting no change"}}, "known_limit": "Against 12 measured cases on GaN and SiC, ten of this method's conduction edges were within about 0.8 eV, as often high as low. MgO's was about 3 eV too low, and that of an oxide of Al and Ti 1.5 eV too high. So a change in the barrier for electrons between insulators was no better than predicting none.", "caveats": ["By our own rule, a cell is partly crystallised if its cations' strongest Bragg peak is over half a perfect crystal's. Glassy ones have 0.15 to 0.4 of it, and some lie between.", "The hybrid's gaps of these glasses can miss those of real films by about 2 eV either way. Silica's is 9.9 eV against a measured 8.9 (Afanas'ev and Stesmans, 2000), and MgO's barriers on GaN are 2.3 eV for holes and 0.1 for electrons, against a measured 1.2 and 2.8 (Supardan and colleagues, 2019)."], "against_photoemission": "This very pair wasn't compared. In the check's HfO₂ on 4H-SiC, the insulator's conduction edge over the channel's valence edge is 0.23 eV above one group's measured value, and the barrier for holes is 0.57 eV above one group's measured value. This design may miss by another amount.", "quench_ps": 13.8, "partly_crystallised": false, "strongest_bragg_peak_of_the_cations": 0.307, "barriers_ev": {"electrons": 0.383, "holes": 2.074}, "r2scan_gap_at_one_k_point_ev": 1.935, "largest_force_left_ev_angstrom": 0.508, "structure_from_learned_potential": {"lattice_angstrom": [[9.228, 5.328, 0.0], [-9.228, 5.328, 0.0], [0.0, 0.0, 43.556]], "sites_fractional": [["Si", 0.9991, 0.5004, 0.6288], ["Si", 0.1681, 0.833, 0.6304], ["Si", 0.0039, 0.0091, 0.6299], ["Si", 0.1687, 0.3423, 0.6267], ["Si", 0.3377, 0.669, 0.6298], ["Si", 0.3312, 0.1686, 0.6292], ["Si", 0.4987, 0.5027, 0.6304], ["Si", 0.6734, 0.8415, 0.6307], ["Si", 0.4967, 0.9999, 0.6286], ["Si", 0.6671, 0.3331, 0.631], ["Si", 0.8354, 0.6699, 0.6298], ["Si", 0.8335, 0.1722, 0.627], ["C", 0.1684, 0.6671, 0.6154], ["C", 0.3316, 0.0011, 0.6149], ["C", 0.1678, 0.1725, 0.6144], ["C", 0.337, 0.5053, 0.6137], ["C", 0.5034, 0.8361, 0.6155], ["C", 0.5014, 0.3356, 0.6164], ["C", 0.6678, 0.6707, 0.6164], ["C", 0.8365, 0.0052, 0.6147], ["C", 0.6638, 0.1674, 0.6147], ["C", 0.8322, 0.5009, 0.615], ["C", 0.0027, 0.8386, 0.6163], ["C", 0.9996, 0.3364, 0.6132], ["Si", 0.167, 0.6666, 0.5718], ["Si", 0.3327, 1.0, 0.5715], ["Si", 0.1666, 0.1673, 0.5712], ["Si", 0.3343, 0.5013, 0.571], ["Si", 0.5007, 0.8335, 0.5717], ["Si", 0.5006, 0.3339, 0.5721], ["Si", 0.6666, 0.6674, 0.5722], ["Si", 0.8338, 0.0005, 0.5714], ["Si", 0.6658, 0.167, 0.5713], ["Si", 0.8327, 0.4999, 0.5717], ["Si", 0.0006, 0.8343, 0.5721], ["Si", 0.9999, 0.334, 0.5706], ["C", 0.1667, 0.5, 0.557], ["C", 0.3333, 0.8333, 0.557], ["C", 0.1667, 1.0, 0.557], ["C", 0.3333, 0.3333, 0.557], ["C", 0.5, 0.6667, 0.557], ["C", 0.5, 0.1667, 0.557], ["C", 0.6667, 0.5, 0.557], ["C", 0.8333, 0.8333, 0.557], ["C", 0.6667, 1.0, 0.557], ["C", 0.8333, 0.3333, 0.557], ["C", 0.0, 0.6667, 0.557], ["C", 0.0, 0.1667, 0.557], ["Si", 0.1667, 0.5, 0.5136], ["Si", 0.3333, 0.8333, 0.5136], ["Si", 0.1667, 1.0, 0.5136], ["Si", 0.3333, 0.3333, 0.5136], ["Si", 0.5, 0.6667, 0.5136], ["Si", 0.5, 0.1667, 0.5136], ["Si", 0.6667, 0.5, 0.5136], ["Si", 0.8333, 0.8333, 0.5136], ["Si", 0.6667, 1.0, 0.5136], ["Si", 0.8333, 0.3333, 0.5136], ["Si", 0.0, 0.6667, 0.5136], ["Si", 0.0, 0.1667, 0.5136], ["C", 0.1667, 0.6667, 0.4991], ["C", 0.3333, 0.0, 0.4991], ["C", 0.1667, 0.1667, 0.4991], ["C", 0.3333, 0.5, 0.4991], ["C", 0.5, 0.8333, 0.4991], ["C", 0.5, 0.3333, 0.4991], ["C", 0.6667, 0.6667, 0.4991], ["C", 0.8333, 0.0, 0.4991], ["C", 0.6667, 0.1667, 0.4991], ["C", 0.8333, 0.5, 0.4991], ["C", 0.0, 0.8333, 0.4991], ["C", 0.0, 0.3333, 0.4991], ["Si", 0.1667, 0.6667, 0.4557], ["Si", 0.3333, 0.0, 0.4557], ["Si", 0.1667, 0.1667, 0.4557], ["Si", 0.3333, 0.5, 0.4557], ["Si", 0.5, 0.8333, 0.4557], ["Si", 0.5, 0.3333, 0.4557], ["Si", 0.6667, 0.6667, 0.4557], ["Si", 0.8333, 0.0, 0.4557], ["Si", 0.6667, 0.1667, 0.4557], ["Si", 0.8333, 0.5, 0.4557], ["Si", 0.0, 0.8333, 0.4557], ["Si", 0.0, 0.3333, 0.4557], ["C", 1.0, 0.5, 0.4414], ["C", 0.1667, 0.8333, 0.4414], ["C", 0.0, 0.0, 0.4414], ["C", 0.1667, 0.3333, 0.4414], ["C", 0.3333, 0.6667, 0.4414], ["C", 0.3333, 0.1667, 0.4414], ["C", 0.5, 0.5, 0.4414], ["C", 0.6667, 0.8333, 0.4414], ["C", 0.5, 1.0, 0.4414], ["C", 0.6667, 0.3333, 0.4414], ["C", 0.8333, 0.6667, 0.4414], ["C", 0.8333, 0.1667, 0.4414], ["Si", 1.0, 0.5, 0.3979], ["Si", 0.1667, 0.8333, 0.3979], ["Si", 0.0, 0.0, 0.3979], ["Si", 0.1667, 0.3333, 0.3979], ["Si", 0.3333, 0.6667, 0.3979], ["Si", 0.3333, 0.1667, 0.3979], ["Si", 0.5, 0.5, 0.3979], ["Si", 0.6667, 0.8333, 0.3979], ["Si", 0.5, 1.0, 0.3979], ["Si", 0.6667, 0.3333, 0.3979], ["Si", 0.8333, 0.6667, 0.3979], ["Si", 0.8333, 0.1667, 0.3979], ["C", 0.1667, 0.6667, 0.3835], ["C", 0.3333, 0.0, 0.3835], ["C", 0.1667, 0.1667, 0.3835], ["C", 0.3333, 0.5, 0.3835], ["C", 0.5, 0.8333, 0.3835], ["C", 0.5, 0.3333, 0.3835], ["C", 0.6667, 0.6667, 0.3835], ["C", 0.8333, 0.0, 0.3835], ["C", 0.6667, 0.1667, 0.3835], ["C", 0.8333, 0.5, 0.3835], ["C", 0.0, 0.8333, 0.3835], ["C", 0.0, 0.3333, 0.3835], ["H", 0.1667, 0.6667, 0.3589], ["H", 0.3333, 0.0, 0.3589], ["H", 0.1667, 0.1667, 0.3589], ["H", 0.3333, 0.5, 0.3589], ["H", 0.5, 0.8333, 0.3589], ["H", 0.5, 0.3333, 0.3589], ["H", 0.6667, 0.6667, 0.3589], ["H", 0.8333, 0.0, 0.3589], ["H", 0.6667, 0.1667, 0.3589], ["H", 0.8333, 0.5, 0.3589], ["H", 0.0, 0.8333, 0.3589], ["H", 0.0, 0.3333, 0.3589], ["Si", 0.0013, 0.5026, 0.0001], ["Si", 0.1655, 0.8332, 0.9989], ["Si", 0.9998, 0.0025, 0.9994], ["Si", 0.163, 0.3331, 0.9986], ["Si", 0.3331, 0.6679, 0.0011], ["Si", 0.3312, 0.1702, 0.9989], ["Si", 0.4996, 0.5033, 0.0002], ["Si", 0.6705, 0.8358, 0.0022], ["Si", 0.5024, 0.9994, 0.9999], ["Si", 0.6606, 0.3312, 0.0003], ["Si", 0.8313, 0.6677, 0.9988], ["Si", 0.8331, 0.1683, 0.0004], ["C", 0.1662, 0.6688, 0.0148], ["C", 0.3343, 0.002, 0.0127], ["C", 0.1651, 0.1681, 0.014], ["C", 0.3302, 0.4987, 0.0139], ["C", 0.5015, 0.8344, 0.0151], ["C", 0.4969, 0.3348, 0.0145], ["C", 0.6675, 0.6675, 0.0152], ["C", 0.8358, 0.0042, 0.015], ["C", 0.6665, 0.1669, 0.0145], ["C", 0.8314, 0.5006, 0.0131], ["C", 0.9988, 0.8344, 0.0135], ["C", 0.9989, 0.3345, 0.0144], ["Si", 0.1664, 0.6671, 0.0578], ["Si", 0.3334, 0.0005, 0.057], ["Si", 0.1665, 0.1671, 0.0574], ["Si", 0.3324, 0.4991, 0.0575], ["Si", 0.5002, 0.8337, 0.0581], ["Si", 0.499, 0.3334, 0.0577], ["Si", 0.6671, 0.6666, 0.058], ["Si", 0.8343, 0.0012, 0.0581], ["Si", 0.6667, 0.1666, 0.0578], ["Si", 0.833, 0.5003, 0.0572], ["Si", 0.9997, 0.8335, 0.0573], ["Si", 0.0, 0.3334, 0.0577], ["C", 0.1667, 0.5, 0.0721], ["C", 0.3333, 0.8333, 0.0721], ["C", 0.1667, 1.0, 0.0721], ["C", 0.3333, 0.3333, 0.0721], ["C", 0.5, 0.6667, 0.0721], ["C", 0.5, 0.1667, 0.0721], ["C", 0.6667, 0.5, 0.0721], ["C", 0.8333, 0.8333, 0.0721], ["C", 0.6667, 1.0, 0.0721], ["C", 0.8333, 0.3333, 0.0721], ["C", 0.0, 0.6667, 0.0721], ["C", 0.0, 0.1667, 0.0721], ["Si", 0.1667, 0.5, 0.1156], ["Si", 0.3333, 0.8333, 0.1156], ["Si", 0.1667, 1.0, 0.1156], ["Si", 0.3333, 0.3333, 0.1156], ["Si", 0.5, 0.6667, 0.1156], ["Si", 0.5, 0.1667, 0.1156], ["Si", 0.6667, 0.5, 0.1156], ["Si", 0.8333, 0.8333, 0.1156], ["Si", 0.6667, 1.0, 0.1156], ["Si", 0.8333, 0.3333, 0.1156], ["Si", 0.0, 0.6667, 0.1156], ["Si", 0.0, 0.1667, 0.1156], ["C", 0.1667, 0.6667, 0.1301], ["C", 0.3333, 0.0, 0.1301], ["C", 0.1667, 0.1667, 0.1301], ["C", 0.3333, 0.5, 0.1301], ["C", 0.5, 0.8333, 0.1301], ["C", 0.5, 0.3333, 0.1301], ["C", 0.6667, 0.6667, 0.1301], ["C", 0.8333, 0.0, 0.1301], ["C", 0.6667, 0.1667, 0.1301], ["C", 0.8333, 0.5, 0.1301], ["C", 0.0, 0.8333, 0.1301], ["C", 0.0, 0.3333, 0.1301], ["Si", 0.1667, 0.6667, 0.1734], ["Si", 0.3333, 0.0, 0.1734], ["Si", 0.1667, 0.1667, 0.1734], ["Si", 0.3333, 0.5, 0.1734], ["Si", 0.5, 0.8333, 0.1734], ["Si", 0.5, 0.3333, 0.1734], ["Si", 0.6667, 0.6667, 0.1734], ["Si", 0.8333, 0.0, 0.1734], ["Si", 0.6667, 0.1667, 0.1734], ["Si", 0.8333, 0.5, 0.1734], ["Si", 0.0, 0.8333, 0.1734], ["Si", 0.0, 0.3333, 0.1734], ["C", 1.0, 0.5, 0.1877], ["C", 0.1667, 0.8333, 0.1877], ["C", 0.0, 0.0, 0.1877], ["C", 0.1667, 0.3333, 0.1877], ["C", 0.3333, 0.6667, 0.1877], ["C", 0.3333, 0.1667, 0.1877], ["C", 0.5, 0.5, 0.1877], ["C", 0.6667, 0.8333, 0.1877], ["C", 0.5, 1.0, 0.1877], ["C", 0.6667, 0.3333, 0.1877], ["C", 0.8333, 0.6667, 0.1877], ["C", 0.8333, 0.1667, 0.1877], ["Si", 1.0, 0.5, 0.2312], ["Si", 0.1667, 0.8333, 0.2312], ["Si", 0.0, 0.0, 0.2312], ["Si", 0.1667, 0.3333, 0.2312], ["Si", 0.3333, 0.6667, 0.2312], ["Si", 0.3333, 0.1667, 0.2312], ["Si", 0.5, 0.5, 0.2312], ["Si", 0.6667, 0.8333, 0.2312], ["Si", 0.5, 1.0, 0.2312], ["Si", 0.6667, 0.3333, 0.2312], ["Si", 0.8333, 0.6667, 0.2312], ["Si", 0.8333, 0.1667, 0.2312], ["C", 0.1667, 0.6667, 0.2457], ["C", 0.3333, 0.0, 0.2457], ["C", 0.1667, 0.1667, 0.2457], ["C", 0.3333, 0.5, 0.2457], ["C", 0.5, 0.8333, 0.2457], ["C", 0.5, 0.3333, 0.2457], ["C", 0.6667, 0.6667, 0.2457], ["C", 0.8333, 0.0, 0.2457], ["C", 0.6667, 0.1667, 0.2457], ["C", 0.8333, 0.5, 0.2457], ["C", 0.0, 0.8333, 0.2457], ["C", 0.0, 0.3333, 0.2457], ["H", 0.1667, 0.6667, 0.2703], ["H", 0.3333, 0.0, 0.2703], ["H", 0.1667, 0.1667, 0.2703], ["H", 0.3333, 0.5, 0.2703], ["H", 0.5, 0.8333, 0.2703], ["H", 0.5, 0.3333, 0.2703], ["H", 0.6667, 0.6667, 0.2703], ["H", 0.8333, 0.0, 0.2703], ["H", 0.6667, 0.1667, 0.2703], ["H", 0.8333, 0.5, 0.2703], ["H", 0.0, 0.8333, 0.2703], ["H", 0.0, 0.3333, 0.2703], ["O", 0.6973, 0.6591, 0.7752], ["O", 0.552, 0.2446, 0.8883], ["O", 0.3501, 0.6747, 0.6679], ["Hf", 0.9211, 0.9045, 0.8167], ["Ti", 0.1716, 0.1576, 0.9337], ["O", 0.3017, 0.9911, 0.7189], ["O", 0.7487, 0.8199, 0.7301], ["O", 0.1285, 0.5173, 0.8331], ["O", 0.3379, 0.6771, 0.9643], ["O", 0.4624, 0.5917, 0.7361], ["O", 0.7622, 0.9262, 0.7984], ["O", 0.8278, 0.6737, 0.9604], ["O", 0.632, 0.3063, 0.9638], ["Hf", 0.2796, 0.4949, 0.8056], ["O", 0.397, 0.3243, 0.721], ["O", 0.1422, 0.3198, 0.9605], ["O", 0.2483, 0.7579, 0.7463], ["O", 0.5824, 0.1652, 0.7325], ["Hf", 0.1319, 0.6358, 0.8715], ["Hf", 0.9432, 0.4105, 0.8063], ["O", 0.5463, 0.4238, 0.8331], ["Ti", 0.5399, 0.4609, 0.7458], ["O", 0.254, 0.8283, 0.8519], ["O", 0.8327, 0.1864, 0.6647], ["O", 0.801, 0.237, 0.7835], ["Hf", 0.4071, 0.8039, 0.9286], ["O", 0.9888, 0.1581, 0.9116], ["O", 0.9796, 0.6722, 0.7261], ["Hf", 0.6469, 0.6575, 0.9321], ["O", 0.4093, 0.9811, 0.9087], ["O", 0.8352, 0.101, 0.715], ["Hf", 0.4441, 0.3594, 0.8741], ["Hf", 0.9831, 0.3476, 0.9335], ["Hf", 0.085, 0.2484, 0.8674], ["O", 0.5421, 0.9451, 0.7777], ["O", 0.5801, 0.7979, 0.9152], ["O", 0.8383, 0.834, 0.9137], ["O", 0.9104, 0.5546, 0.7848], ["O", 0.1683, 0.3676, 0.6637], ["O", 0.2745, 0.6538, 0.9004], ["O", 0.3698, 0.0767, 0.7823], ["O", 0.8875, 0.2181, 0.841], ["O", 0.6906, 0.8446, 0.9652], ["O", 0.4883, 0.992, 0.6666], ["Hf", 0.8288, 0.5072, 0.6945], ["O", 0.7982, 0.3411, 0.9168], ["O", 0.8406, 0.6631, 0.6671], ["O", 0.9852, 0.4845, 0.6665], ["Hf", 0.2099, 0.1122, 0.705], ["O", 0.5134, 0.9955, 0.9618], ["Hf", 0.6977, 0.0688, 0.8077], ["Ti", 0.0853, 0.5842, 0.7449], ["O", 0.4769, 0.4988, 0.6674], ["O", 0.2778, 0.3819, 0.8452], ["O", 0.3089, 0.348, 0.7831], ["O", 0.0116, 0.6808, 0.8985], ["O", 0.9054, 0.3999, 0.7228], ["O", 0.257, 0.2864, 0.8996], ["O", 0.5104, 0.8969, 0.7198], ["O", 0.0081, 0.4972, 0.9628], ["O", 0.9997, 0.0077, 0.9611], ["Hf", 0.3993, 0.0225, 0.8643], ["O", 0.8157, 0.4317, 0.8404], ["O", 0.3147, 0.1754, 0.9613], ["O", 0.1814, 0.5444, 0.7123], ["O", 0.1448, 0.268, 0.7147], ["O", 0.7028, 0.0847, 0.9039], ["O", 0.1162, 0.4725, 0.7756], ["Hf", 0.5939, 0.1709, 0.9298], ["O", 0.0096, 0.0282, 0.668], ["O", 0.15, 0.0069, 0.9123], ["O", 0.8296, 0.7181, 0.8357], ["Hf", 0.01, 0.8106, 0.9294], ["O", 0.5116, 0.5212, 0.9633], ["Ti", 0.8491, 0.9492, 0.6983], ["Hf", 0.9994, 0.3188, 0.6959], ["O", 0.1804, 0.8232, 0.6676], ["O", 0.0175, 0.3939, 0.8868], ["Hf", 0.6465, 0.0945, 0.6982], ["Hf", 0.7371, 0.5442, 0.8091], ["Ti", 0.4314, 0.0098, 0.7511], ["O", 0.312, 0.1612, 0.6662], ["O", 0.9961, 0.8654, 0.7787], ["Hf", 0.7742, 0.2753, 0.872], ["O", 0.7022, 0.8706, 0.6683], ["O", 0.5821, 0.373, 0.7785], ["O", 0.4558, 0.6704, 0.798], ["O", 0.34, 0.1559, 0.8466], ["Hf", 0.584, 0.7784, 0.7626], ["Hf", 0.4002, 0.2532, 0.8039], ["Hf", 0.3318, 0.4677, 0.6996], ["O", 0.5961, 0.0969, 0.8443], ["Hf", 0.7934, 0.9873, 0.9287], ["O", 0.1549, 0.8247, 0.9616], ["Hf", 0.3052, 0.797, 0.6981], ["Ti", 0.8944, 0.7717, 0.7451], ["O", 0.8327, 0.1661, 0.9613], ["O", 0.0072, 0.9426, 0.7205], ["O", 0.033, 0.069, 0.8445], ["O", 0.6771, 0.3265, 0.6694], ["O", 0.5797, 0.5261, 0.8976], ["O", 0.6972, 0.532, 0.7231]]}, "structure_after_r2scan": {"lattice_angstrom": [[9.228, 5.328, 0.0], [-9.228, 5.328, 0.0], [0.0, 0.0, 43.556]], "sites_fractional": [["Si", 0.0041, 0.4998, 0.6281], ["Si", 0.1711, 0.8358, 0.6299], ["Si", 0.0008, 1.0, 0.6286], ["Si", 0.1698, 0.3345, 0.6266], ["Si", 0.3354, 0.6674, 0.6293], ["Si", 0.3336, 0.1672, 0.6295], ["Si", 0.5, 0.4996, 0.6301], ["Si", 0.6717, 0.8337, 0.6294], ["Si", 0.5034, 0.002, 0.6283], ["Si", 0.6711, 0.3314, 0.6309], ["Si", 0.8357, 0.6631, 0.63], ["Si", 0.837, 0.1685, 0.6262], ["C", 0.1697, 0.669, 0.615], ["C", 0.3362, 0.0017, 0.6149], ["C", 0.1677, 0.1658, 0.6141], ["C", 0.3363, 0.5022, 0.6143], ["C", 0.5038, 0.8341, 0.6154], ["C", 0.5034, 0.3333, 0.6164], ["C", 0.6689, 0.6656, 0.6158], ["C", 0.8355, 0.9998, 0.6141], ["C", 0.6684, 0.1669, 0.6143], ["C", 0.8348, 0.4977, 0.6148], ["C", 0.0021, 0.8328, 0.6158], ["C", 0.0035, 0.3344, 0.6131], ["Si", 0.1671, 0.6673, 0.5715], ["Si", 0.3337, 0.0002, 0.5715], ["Si", 0.1666, 0.1661, 0.5711], ["Si", 0.3341, 0.5008, 0.5712], ["Si", 0.5008, 0.8333, 0.5716], ["Si", 0.5009, 0.3333, 0.5722], ["Si", 0.6668, 0.6662, 0.572], ["Si", 0.8336, 0.9995, 0.571], ["Si", 0.6664, 0.1669, 0.5711], ["Si", 0.833, 0.4992, 0.5716], ["Si", 0.0004, 0.8329, 0.5718], ["Si", 0.0006, 0.3338, 0.5706], ["C", 0.1667, 0.5, 0.557], ["C", 0.3333, 0.8333, 0.557], ["C", 0.1667, 1.0, 0.557], ["C", 0.3333, 0.3333, 0.557], ["C", 0.5, 0.6667, 0.557], ["C", 0.5, 0.1667, 0.557], ["C", 0.6667, 0.5, 0.557], ["C", 0.8333, 0.8333, 0.557], ["C", 0.6667, 1.0, 0.557], ["C", 0.8333, 0.3333, 0.557], ["C", 0.0, 0.6667, 0.557], ["C", 0.0, 0.1667, 0.557], ["Si", 0.1667, 0.5, 0.5136], ["Si", 0.3333, 0.8333, 0.5136], ["Si", 0.1667, 1.0, 0.5136], ["Si", 0.3333, 0.3333, 0.5136], ["Si", 0.5, 0.6667, 0.5136], ["Si", 0.5, 0.1667, 0.5136], ["Si", 0.6667, 0.5, 0.5136], ["Si", 0.8333, 0.8333, 0.5136], ["Si", 0.6667, 1.0, 0.5136], ["Si", 0.8333, 0.3333, 0.5136], ["Si", 0.0, 0.6667, 0.5136], ["Si", 0.0, 0.1667, 0.5136], ["C", 0.1667, 0.6667, 0.4991], ["C", 0.3333, 0.0, 0.4991], ["C", 0.1667, 0.1667, 0.4991], ["C", 0.3333, 0.5, 0.4991], ["C", 0.5, 0.8333, 0.4991], ["C", 0.5, 0.3333, 0.4991], ["C", 0.6667, 0.6667, 0.4991], ["C", 0.8333, 0.0, 0.4991], ["C", 0.6667, 0.1667, 0.4991], ["C", 0.8333, 0.5, 0.4991], ["C", 0.0, 0.8333, 0.4991], ["C", 0.0, 0.3333, 0.4991], ["Si", 0.1667, 0.6667, 0.4557], ["Si", 0.3333, 0.0, 0.4557], ["Si", 0.1667, 0.1667, 0.4557], ["Si", 0.3333, 0.5, 0.4557], ["Si", 0.5, 0.8333, 0.4557], ["Si", 0.5, 0.3333, 0.4557], ["Si", 0.6667, 0.6667, 0.4557], ["Si", 0.8333, 0.0, 0.4557], ["Si", 0.6667, 0.1667, 0.4557], ["Si", 0.8333, 0.5, 0.4557], ["Si", 0.0, 0.8333, 0.4557], ["Si", 0.0, 0.3333, 0.4557], ["C", 1.0, 0.5, 0.4414], ["C", 0.1667, 0.8333, 0.4414], ["C", 0.0, 0.0, 0.4414], ["C", 0.1667, 0.3333, 0.4414], ["C", 0.3333, 0.6667, 0.4414], ["C", 0.3333, 0.1667, 0.4414], ["C", 0.5, 0.5, 0.4414], ["C", 0.6667, 0.8333, 0.4414], ["C", 0.5, 1.0, 0.4414], ["C", 0.6667, 0.3333, 0.4414], ["C", 0.8333, 0.6667, 0.4414], ["C", 0.8333, 0.1667, 0.4414], ["Si", 1.0, 0.5, 0.3979], ["Si", 0.1667, 0.8333, 0.3979], ["Si", 0.0, 0.0, 0.3979], ["Si", 0.1667, 0.3333, 0.3979], ["Si", 0.3333, 0.6667, 0.3979], ["Si", 0.3333, 0.1667, 0.3979], ["Si", 0.5, 0.5, 0.3979], ["Si", 0.6667, 0.8333, 0.3979], ["Si", 0.5, 1.0, 0.3979], ["Si", 0.6667, 0.3333, 0.3979], ["Si", 0.8333, 0.6667, 0.3979], ["Si", 0.8333, 0.1667, 0.3979], ["C", 0.1667, 0.6667, 0.3835], ["C", 0.3333, 0.0, 0.3835], ["C", 0.1667, 0.1667, 0.3835], ["C", 0.3333, 0.5, 0.3835], ["C", 0.5, 0.8333, 0.3835], ["C", 0.5, 0.3333, 0.3835], ["C", 0.6667, 0.6667, 0.3835], ["C", 0.8333, 0.0, 0.3835], ["C", 0.6667, 0.1667, 0.3835], ["C", 0.8333, 0.5, 0.3835], ["C", 0.0, 0.8333, 0.3835], ["C", 0.0, 0.3333, 0.3835], ["H", 0.1667, 0.6667, 0.3589], ["H", 0.3333, 0.0, 0.3589], ["H", 0.1667, 0.1667, 0.3589], ["H", 0.3333, 0.5, 0.3589], ["H", 0.5, 0.8333, 0.3589], ["H", 0.5, 0.3333, 0.3589], ["H", 0.6667, 0.6667, 0.3589], ["H", 0.8333, 0.0, 0.3589], ["H", 0.6667, 0.1667, 0.3589], ["H", 0.8333, 0.5, 0.3589], ["H", 0.0, 0.8333, 0.3589], ["H", 0.0, 0.3333, 0.3589], ["Si", 0.9986, 0.5006, 0.0005], ["Si", 0.1631, 0.831, 0.999], ["Si", 0.9976, 0.9998, 0.0001], ["Si", 0.1602, 0.331, 0.999], ["Si", 0.3305, 0.6655, 0.0012], ["Si", 0.3296, 0.1683, 0.9992], ["Si", 0.4973, 0.5011, 0.0004], ["Si", 0.6673, 0.8336, 0.0025], ["Si", 0.4994, 0.9974, 0.0002], ["Si", 0.6582, 0.3295, 0.0008], ["Si", 0.8284, 0.6655, 0.9992], ["Si", 0.8298, 0.1656, 0.0009], ["C", 0.1643, 0.6669, 0.0148], ["C", 0.3318, 0.0001, 0.0127], ["C", 0.1635, 0.1664, 0.0141], ["C", 0.3282, 0.497, 0.0139], ["C", 0.4988, 0.8324, 0.0151], ["C", 0.4948, 0.3333, 0.0147], ["C", 0.665, 0.6657, 0.0153], ["C", 0.8334, 0.0019, 0.0151], ["C", 0.664, 0.1649, 0.0147], ["C", 0.8292, 0.4988, 0.0133], ["C", 0.9968, 0.8321, 0.0137], ["C", 0.9964, 0.3325, 0.0145], ["Si", 0.1661, 0.6668, 0.0578], ["Si", 0.333, 0.0, 0.0571], ["Si", 0.1663, 0.1668, 0.0575], ["Si", 0.332, 0.4988, 0.0575], ["Si", 0.4997, 0.8333, 0.0581], ["Si", 0.4986, 0.3332, 0.0578], ["Si", 0.6666, 0.6662, 0.0581], ["Si", 0.8339, 0.0007, 0.0582], ["Si", 0.6662, 0.1661, 0.0579], ["Si", 0.8325, 0.5, 0.0573], ["Si", 0.9993, 0.8329, 0.0574], ["Si", 0.9995, 0.333, 0.0578], ["C", 0.1667, 0.5, 0.0721], ["C", 0.3333, 0.8333, 0.0721], ["C", 0.1667, 1.0, 0.0721], ["C", 0.3333, 0.3333, 0.0721], ["C", 0.5, 0.6667, 0.0721], ["C", 0.5, 0.1667, 0.0721], ["C", 0.6667, 0.5, 0.0721], ["C", 0.8333, 0.8333, 0.0721], ["C", 0.6667, 1.0, 0.0721], ["C", 0.8333, 0.3333, 0.0721], ["C", 0.0, 0.6667, 0.0721], ["C", 0.0, 0.1667, 0.0721], ["Si", 0.1667, 0.5, 0.1156], ["Si", 0.3333, 0.8333, 0.1156], ["Si", 0.1667, 1.0, 0.1156], ["Si", 0.3333, 0.3333, 0.1156], ["Si", 0.5, 0.6667, 0.1156], ["Si", 0.5, 0.1667, 0.1156], ["Si", 0.6667, 0.5, 0.1156], ["Si", 0.8333, 0.8333, 0.1156], ["Si", 0.6667, 1.0, 0.1156], ["Si", 0.8333, 0.3333, 0.1156], ["Si", 0.0, 0.6667, 0.1156], ["Si", 0.0, 0.1667, 0.1156], ["C", 0.1667, 0.6667, 0.1301], ["C", 0.3333, 0.0, 0.1301], ["C", 0.1667, 0.1667, 0.1301], ["C", 0.3333, 0.5, 0.1301], ["C", 0.5, 0.8333, 0.1301], ["C", 0.5, 0.3333, 0.1301], ["C", 0.6667, 0.6667, 0.1301], ["C", 0.8333, 0.0, 0.1301], ["C", 0.6667, 0.1667, 0.1301], ["C", 0.8333, 0.5, 0.1301], ["C", 0.0, 0.8333, 0.1301], ["C", 0.0, 0.3333, 0.1301], ["Si", 0.1667, 0.6667, 0.1734], ["Si", 0.3333, 0.0, 0.1734], ["Si", 0.1667, 0.1667, 0.1734], ["Si", 0.3333, 0.5, 0.1734], ["Si", 0.5, 0.8333, 0.1734], ["Si", 0.5, 0.3333, 0.1734], ["Si", 0.6667, 0.6667, 0.1734], ["Si", 0.8333, 0.0, 0.1734], ["Si", 0.6667, 0.1667, 0.1734], ["Si", 0.8333, 0.5, 0.1734], ["Si", 0.0, 0.8333, 0.1734], ["Si", 0.0, 0.3333, 0.1734], ["C", 1.0, 0.5, 0.1877], ["C", 0.1667, 0.8333, 0.1877], ["C", 0.0, 0.0, 0.1877], ["C", 0.1667, 0.3333, 0.1877], ["C", 0.3333, 0.6667, 0.1877], ["C", 0.3333, 0.1667, 0.1877], ["C", 0.5, 0.5, 0.1877], ["C", 0.6667, 0.8333, 0.1877], ["C", 0.5, 1.0, 0.1877], ["C", 0.6667, 0.3333, 0.1877], ["C", 0.8333, 0.6667, 0.1877], ["C", 0.8333, 0.1667, 0.1877], ["Si", 1.0, 0.5, 0.2312], ["Si", 0.1667, 0.8333, 0.2312], ["Si", 0.0, 0.0, 0.2312], ["Si", 0.1667, 0.3333, 0.2312], ["Si", 0.3333, 0.6667, 0.2312], ["Si", 0.3333, 0.1667, 0.2312], ["Si", 0.5, 0.5, 0.2312], ["Si", 0.6667, 0.8333, 0.2312], ["Si", 0.5, 1.0, 0.2312], ["Si", 0.6667, 0.3333, 0.2312], ["Si", 0.8333, 0.6667, 0.2312], ["Si", 0.8333, 0.1667, 0.2312], ["C", 0.1667, 0.6667, 0.2457], ["C", 0.3333, 0.0, 0.2457], ["C", 0.1667, 0.1667, 0.2457], ["C", 0.3333, 0.5, 0.2457], ["C", 0.5, 0.8333, 0.2457], ["C", 0.5, 0.3333, 0.2457], ["C", 0.6667, 0.6667, 0.2457], ["C", 0.8333, 0.0, 0.2457], ["C", 0.6667, 0.1667, 0.2457], ["C", 0.8333, 0.5, 0.2457], ["C", 0.0, 0.8333, 0.2457], ["C", 0.0, 0.3333, 0.2457], ["H", 0.1667, 0.6667, 0.2703], ["H", 0.3333, 0.0, 0.2703], ["H", 0.1667, 0.1667, 0.2703], ["H", 0.3333, 0.5, 0.2703], ["H", 0.5, 0.8333, 0.2703], ["H", 0.5, 0.3333, 0.2703], ["H", 0.6667, 0.6667, 0.2703], ["H", 0.8333, 0.0, 0.2703], ["H", 0.6667, 0.1667, 0.2703], ["H", 0.8333, 0.5, 0.2703], ["H", 0.0, 0.8333, 0.2703], ["H", 0.0, 0.3333, 0.2703], ["O", 0.6828, 0.6517, 0.7772], ["O", 0.536, 0.242, 0.8893], ["O", 0.3384, 0.681, 0.6669], ["Hf", 0.9217, 0.9082, 0.8201], ["Ti", 0.1649, 0.1532, 0.9355], ["O", 0.3025, 0.9673, 0.7219], ["O", 0.7345, 0.8077, 0.7345], ["O", 0.1044, 0.5216, 0.8326], ["O", 0.3334, 0.6723, 0.9642], ["O", 0.4671, 0.5625, 0.7337], ["O", 0.764, 0.9306, 0.8056], ["O", 0.823, 0.672, 0.9608], ["O", 0.6283, 0.3048, 0.9644], ["Hf", 0.2597, 0.4858, 0.8093], ["O", 0.4456, 0.3203, 0.7235], ["O", 0.1358, 0.3141, 0.961], ["O", 0.3254, 0.7221, 0.7382], ["O", 0.5918, 0.1826, 0.7341], ["Hf", 0.1193, 0.6356, 0.8726], ["Hf", 0.9255, 0.4303, 0.8042], ["O", 0.5144, 0.4315, 0.8338], ["Ti", 0.5743, 0.4664, 0.7466], ["O", 0.235, 0.8297, 0.8525], ["O", 0.8425, 0.1757, 0.6635], ["O", 0.7984, 0.2404, 0.7857], ["Hf", 0.3971, 0.8014, 0.9292], ["O", 0.977, 0.154, 0.9129], ["O", 0.0334, 0.6298, 0.7234], ["Hf", 0.6402, 0.6553, 0.9327], ["O", 0.3982, 0.9769, 0.9091], ["O", 0.8401, 0.0667, 0.7126], ["Hf", 0.4276, 0.3579, 0.8759], ["Hf", 0.9725, 0.3433, 0.9346], ["Hf", 0.0694, 0.244, 0.8701], ["O", 0.5433, 0.9452, 0.7779], ["O", 0.5698, 0.7941, 0.9158], ["O", 0.8307, 0.8338, 0.9145], ["O", 0.8821, 0.5715, 0.7866], ["O", 0.1707, 0.3358, 0.6641], ["O", 0.268, 0.6565, 0.8997], ["O", 0.3737, 0.0789, 0.7834], ["O", 0.8719, 0.2055, 0.8446], ["O", 0.6851, 0.8412, 0.9653], ["O", 0.5079, 0.0063, 0.6668], ["Hf", 0.861, 0.5037, 0.694], ["O", 0.786, 0.3337, 0.9176], ["O", 0.8395, 0.6485, 0.6672], ["O", 0.0054, 0.4934, 0.6654], ["Hf", 0.1717, 0.0219, 0.6976], ["O", 0.5088, 0.9924, 0.9619], ["Hf", 0.6967, 0.069, 0.8101], ["Ti", 0.1448, 0.5657, 0.7397], ["O", 0.483, 0.4935, 0.6672], ["O", 0.2599, 0.394, 0.8505], ["O", 0.264, 0.3225, 0.7886], ["O", 0.998, 0.677, 0.8995], ["O", 0.8691, 0.3243, 0.7137], ["O", 0.2457, 0.2828, 0.9019], ["O", 0.5458, 0.9274, 0.7189], ["O", 0.0027, 0.4949, 0.9631], ["O", 0.9977, 0.0025, 0.9617], ["Hf", 0.3858, 0.0209, 0.8651], ["O", 0.7905, 0.4226, 0.8401], ["O", 0.3142, 0.1723, 0.9612], ["O", 0.1765, 0.4454, 0.716], ["O", 0.1517, 0.1904, 0.7129], ["O", 0.6889, 0.0812, 0.9043], ["O", 0.1057, 0.4747, 0.7771], ["Hf", 0.5794, 0.1684, 0.9306], ["O", 0.9972, 0.9972, 0.667], ["O", 0.1424, 0.0047, 0.9124], ["O", 0.8235, 0.7226, 0.8399], ["Hf", 0.0028, 0.8108, 0.9305], ["O", 0.5073, 0.5165, 0.9633], ["Ti", 0.825, 0.8984, 0.6982], ["Hf", 0.0095, 0.2614, 0.6964], ["O", 0.1904, 0.8536, 0.6681], ["O", 0.0071, 0.395, 0.8878], ["Hf", 0.6817, 0.1321, 0.6993], ["Hf", 0.7134, 0.5479, 0.8151], ["Ti", 0.4539, 0.0297, 0.7527], ["O", 0.3154, 0.1613, 0.667], ["O", 0.9841, 0.869, 0.78], ["Hf", 0.7611, 0.2692, 0.873], ["O", 0.6914, 0.8436, 0.6673], ["O", 0.575, 0.3725, 0.7824], ["O", 0.4318, 0.6548, 0.7951], ["O", 0.3329, 0.1595, 0.847], ["Hf", 0.54, 0.7592, 0.7577], ["Hf", 0.3848, 0.249, 0.8043], ["Hf", 0.3416, 0.4008, 0.7007], ["O", 0.5808, 0.0898, 0.8449], ["Hf", 0.7794, 0.983, 0.929], ["O", 0.1517, 0.8225, 0.9615], ["Hf", 0.3529, 0.8338, 0.6948], ["Ti", 0.8686, 0.7419, 0.7516], ["O", 0.8265, 0.1615, 0.9619], ["O", 0.9732, 0.8625, 0.7171], ["O", 0.0374, 0.0742, 0.8464], ["O", 0.688, 0.3235, 0.6691], ["O", 0.5714, 0.5249, 0.8978], ["O", 0.7519, 0.5492, 0.7283]]}, "definitions": "The barrier for holes is the channel's valence edge less the insulator's, and that for electrons is the insulator's conduction edge less the channel's. By our own rule, the glass's valence edge passes over one filled level for every 20 anions, which in oxides usually puts it 0.2 to 0.7 eV under the highest, and with nitrogen can put it further. Its conduction edge passes over up to as many empty levels that are spread over fewer than ten atoms.", "run_times": ["r²SCAN and HSE06 on the channel's crystal (8 atoms): 8 s on 16 vCPUs (Intel Xeon).", "melt, quench and vibrations of the glass with PET-MAD, 6 runs (105 atoms): 1,038 to 2,885 s each on 4 vCPUs (AMD EPYC, Intel Xeon).", "r²SCAN relaxation of the glass in the DFT code, 6 runs (105 atoms): 262 to 854 s each on 16 vCPUs (AMD EPYC, Intel Xeon).", "levels of the glass in the DFT code, once with HSE06 and twice with dielectric-dependent PBE0, 6 runs (105 atoms): 416 to 771 s each on 16 vCPUs (AMD EPYC, Intel Xeon).", "melt and quench of the insulator on the channel with PET-MAD, 10 runs (270 atoms): 1,219 to 1,654 s each on 16 vCPUs (AMD EPYC).", "r²SCAN relaxation of the stack in the DFT code, 10 runs (366 atoms): 202 to 742 s each on 16 vCPUs (AMD EPYC, Intel Xeon)."]}